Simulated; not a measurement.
{"formula": "TmNi4Cd", "space_group": "F-43m", "property": "surface energy and work function", "of": {"face": "(1 1 0)", "terminations": ["2 Ni, with TmNi2Cd at 1.22 Å beneath it as cut", "TmNi2Cd, with 2 Ni at 1.22 Å beneath it as cut"]}, "method": {"name": "r²SCAN on a slab", "program": "our DFT code", "known_error": "In our r²SCAN tests, work functions were 0.2 eV too low on average and up to 0.7 (37 faces of 16 crystals), and five elements' mean surface energies within 21% of measurement; compounds' are untested."}, "notes": ["The slab has no spin, so any moment that Ni would take up at the face is left out.", "The surface stress is rough: in our test on one face of a metal, it went from 0.8 to 1.9 N/m with the mesh and the thickness.", "The cut breaks 20.7 Ni–Cd (2.86 Å), 20.7 Tm–Ni (2.87 Å), 17.8 Ni–Ni (2.43 to 2.46 Å) and 5.9 Tm–Cd (2.99 Å) bonds per nm², for the two new faces together.", "The slab's two sides differ, so its energy and stress are their means, and any pair of numbers is in the order of the terminations.", "The slab is bare and stoichiometric. A learned potential (PET-OMat) chose its cut and starting positions, from which r²SCAN relaxed it, with its middle held. A reconstruction may have been missed, and no other thickness was tried.", "The remaining notes are on the crystal's structure and ground state.", "Tm is calculated as trivalent, with its 4f electrons held in the core, so their moment and levels are left out. Its PAW file is pslibrary's, regenerated with an added f projector that was set by agreement with VASP."], "caution": "The crystal's structure or ground state is in some doubt; see the notes after the results.", "structure": {"cell": {"a": 6.914}, "sites": [["Tm", "4a", 0, 0, 0], ["Ni", "16e", 0.6241, 0.6241, 0.6241], ["Cd", "4c", 0.25, 0.25, 0.25]], "relaxed_in": "r²SCAN", "starting_structure": "a calculated one from the Materials Project", "slab": {"atoms": 30, "thickness_A": 12.2, "surface_cell": {"a": 4.89, "b": 6.91, "gamma": 90.0}}}, "values": {"mean_surface_energy_J_per_m2": 1.99, "work_function_eV": [4.1, 3.78], "mean_tensile_surface_stress_averaged_over_directions_N_per_m": 1.3, "outer_atoms_move_out_from_slab_middle_A": [{"Ni": -0.21}, {"Tm": -0.06, "Ni": -0.19, "Cd": 0.03}]}, "ground_state": {"method": "r²SCAN", "program": "our DFT code", "energy_above_hull_meV_per_atom": 0, "magnetic_order_without_4f_moments": "none", "kind_of_order_is_decided_in_this_method": false}, "notes_on_the_results": {"notes": ["Another cut of this face gives 1.98 J/m².", "The remaining notes are on the crystal's structure and ground state.", "A rougher run with a net moment of 1 μB held in the primitive cell lay 6.0 meV per atom lower, so a state with moments probably lies lower."]}, "run_times": {"this_property": ["The learned potential PET-OMat, first guess at the structure, which DFT may not use (6 atoms): 11 s on 4 vCPUs (AMD EPYC).", "The learned potential PET-OMat, screening and relaxations of candidate slabs, 3 runs (at most 96 atoms): from 35 s (1 face) to 2.9 min (7 faces) on 16 vCPUs (AMD EPYC), summing to 4.2 min.", "Our DFT code, r²SCAN relaxation in a fixed cell, 7 runs (cell with vacuum, 4 steps): from 17 s (18 atoms, 64 k-points) to 1.9 min (36 atoms, 40 k-points) on 16 vCPUs (AMD EPYC), summing to 7.0 min.", "Our DFT code, r²SCAN single point, 9 runs: from 23 s (18 atoms, 144 k-points, cell with vacuum) to 2.1 min (36 atoms, 84 k-points, cell with vacuum) on 16 vCPUs (AMD EPYC), summing to 11 min.", "Our DFT code, r²SCAN single point, 3 runs (6 atoms): from 96 s (2,448 k-points) to 2.0 min (2,592 k-points) on 4 vCPUs (AMD EPYC), summing to 5.4 min.", "Together these used 6.3 vCPU-hours.", "These runs were for 7 cuts of its faces together."]}}